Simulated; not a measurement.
{"formula": "PbS", "space_group": "Fm-3m", "property": "the optical frequencies, with the atoms that move in each", "method": {"name": "lattice dynamics at Γ, starting from the crystal as relaxed in vdW-DF2", "program": "VASP 6.6.1", "run_in": "vdW-DF2", "as_run": ["VASP calculated the vibrations at Γ from displacements in vdW-DF2, for the relaxed crystal."], "by_quantity": ["highest phonon at Γ without LO–TO splitting: vdW-DF2; negative for an imaginary frequency, though too near zero to be told from a real one"], "in_general": "The harmonic frequencies at the zone centre of the primitive cell are calculated in the ground state's own method and magnetic order, for a metal or an insulator. They leave out the longitudinal shift, anharmonicity and the rest of the zone, so they can't show that a crystal is stable. Against 15 or more crystals' measurements, r²SCAN's and HSE06's highest frequency was typically 2 or 3% off, more if soft. Our DFT code gives the force constants, or VASP the forces on displaced atoms, from which our own scripts take them. The scripts impose the crystal's symmetry and the acoustic sum rule, and find the modes."}, "notes": ["VASP calculated the vibrations at Γ from displacements in vdW-DF2, for the relaxed crystal."], "caution": "Some of these results are doubtful; see the notes after them.", "values": {"lowest_optical_vibration_at_Γ_in_cm⁻¹": -19, "highest_vibration_at_Γ_without_the_longitudinal_shift_in_cm⁻¹": -19}, "structure": {"cell": {"a": 6.178}, "sites": [["Pb", "4a", 0, 0, 0], ["S", "4b", 0.5, 0.5, 0.5]], "relaxed_in": "vdW-DF2", "starting_structure": "a measured one from the Crystallography Open Database"}, "notes_on_the_results": {"notes": ["Optical vibrations at Γ in cm⁻¹: 19i (×3). Its kinetic energy is 87% S and 13% Pb. In a polar crystal these are the transverse frequencies.", "The lowest frequency is too near zero to tell whether the crystal would distort, since for such a vibration a real one under 21 cm⁻¹ can't be told from an imaginary one.", "With an imaginary vibration, no element's frequency in step with its copies is given, nor the root mean square of all."], "on_the_method": {"caveats": ["The lowest frequency is too near zero to tell whether the crystal would distort, since for such a vibration a real one under 21 cm⁻¹ can't be told from an imaginary one."]}}, "run_times": {"this_calculation": ["VASP, vdW-DF2 forces in one displaced cell for Γ phonons, 4 runs (2 atoms): from 34 s to 1.7 min (both of those: 9×9×9 k-mesh) on 16 vCPUs (AMD EPYC), summing to 3.9 min."]}}